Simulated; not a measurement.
{"formula": "LaMgZn", "space_group": "Pmma", "property": "optical response and colour of a metal", "method": {"name": "r²SCAN", "program": "dft", "known_error": "In our tests on 21 metals, its reflectance near 633 nm missed the measured one by 4 percentage points in the median, but by 19 to 28 in copper, TiN and AuAl₂, and in an earlier test by 38 in VN."}, "notes": ["The spectrum is that of independent particles, without local fields or spin–orbit coupling. The free electrons' damping isn't calculated, but taken as 0.1 eV. The transitions between bands are smeared by 0.1 eV, and their lifetimes, which would smooth peaks and dips, are left out.", "A reflectance is a flat surface's at normal incidence, and the colour is that of its mirror reflection in daylight. They and ε are means over polarisations. The film is free-standing and has that mean ε, and the sunlight is AM1.5G. The sphere is far smaller than the wavelength, and a value for a range is a mean over photon energy.", "r²SCAN misplaces the f levels of La, so the transitions from or to them are unreliable.", "The lowest plasmon is taken as the first energy at which ε₁ rises through zero with an ε₂ under 2, or under 5 if that zero is sharp. The strongest peak of energy loss can lie far higher. Over 8 eV ε₁ often grazes zero, so the plasmon can be many eV wide, and another zero could have counted. Its energy hasn't been tested against measurement."], "structure": {"cell": {"a": 5.049, "b": 3.467, "c": 8.706}, "sites": [["La", "2e", 0.25, 0, 0.2168], ["Mg", "2f", 0.25, 0.5, 0.585], ["Zn", "2f", 0.25, 0.5, 0.9105]], "relaxed_in": "r²SCAN", "starting_structure": "a calculated one from the Alexandria database"}, "values": {"unscreened_plasma_energy_of_free_electrons_eV": 4.1, "least_unscreened_plasma_energy_over_polarisations_eV": 3.19, "polarisation_of_plasmon_and_onset": "along b", "lowest_plasmon_eV": 11.51, "interband_onset_eV": null, "reflectance_percent": {"450 nm": 63, "550 nm": 69, "633 nm": 70, "650 nm": 70}, "permittivity_at_633_nm": {"ε1": -15, "ε2": 19}, "interband_ε2": {"0.5 eV": 68, "0.75 eV": 52, "1 eV": 45, "1.25 eV": 38, "1.5 eV": 31, "2 eV": 17, "3 eV": 6.2, "5 eV": 4.6}, "plasmonic_quality_−ε1/ε2_at_633_nm": 0.78, "colour_CIELAB": {"L*": 86, "a*": -1, "b*": 5, "C*": 5}, "sunlight_absorbed_by_an_opaque_piece_percent": 33, "daylight_through_a_10_nm_film_percent": 27, "width_of_hyperbolic_range_eV": 0.0, "absorption_of_a_small_sphere_in_water_um2_per_um3": {"400 to 700 nm": 21, "700 to 1350 nm": 4.2}, "mean_interband_ε2_from_800_to_2500_nm": 45}, "ground_state": {"method": "r²SCAN", "program": "dft", "energy_above_hull_meV_per_atom": 69, "magnetic_order": "none"}, "notes_on_the_results": {"notes": ["The free electrons' plasma energy is 4.10 eV (3.3 along a, 5.4 along b and 3.2 along c). The plasmon is given for light polarised along b, where the crystal conducts best. With the transitions between bands, the lowest plasmon lies at 11.51 eV, where that polarisation's ε₁ rises through zero and ε₂, with the free electrons' part, is 0.31.", "Up to 8 eV, the mean ε₂ of the transitions between bands has a local peak of 7.6 at 3.5 eV. For light polarised along b, the ε₂ of the transitions between bands is already over 1 at 0.3 eV, the lowest energy that is looked at, so no onset is given. A clear window, in which it stays under 1 just above the plasmon, is looked for only where the plasmon lies under 5 eV.", "At 633 nm, by axis, ε is −7.1 + 18i along a, −24 + 17i along b and −13 + 21i along c. Depending on the polarisation, it reflects 61% along a, 81% along b and 68% along c, a contrast of 20 points.", "The absorption of a small sphere of it in water has no strong, clear peak between 0.5 and 5 eV, but rises to 115 μm² per μm³ by 5 eV. The sphere's plasmon needs ε₁ near −3.5 and a small ε₂.", "From 0.39 eV to 0.52 eV, ε₁ is negative for one polarisation and positive for another. But to count as hyperbolic it has to be larger in size than ε₂ in both, and no such range is 0.05 eV wide. Within that stretch it comes nearest at 0.44 eV, where ε is 5.6 + 95i along a, −96 + 86i along b and −18 + 78i along c.", "The remaining notes are on the crystal's structure and ground state.", "The crystal lies 69 meV per atom above another structure of this formula, one built by analogy with a form of YMgZn, in space group P-62m."]}, "run_times": {"this_property": ["r²SCAN single point with independent-particle optics (6 atoms, 392 k-points, 196-point k-mesh for the optics, 103 bands, k·p interpolation between the k-points): 78 s on 4 vCPUs (Intel Xeon)."]}}